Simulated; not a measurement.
{"formula": "MgIr3", "space_group": "Imm2", "property": "relaxed structure and formation energy", "method": {"name": "r²SCAN", "program": "dft", "known_error": "On alloys and other crystals with few anions or none in our tests, it missed measured formation enthalpies by 0.05 eV per atom and volumes by 1.5% on average. Its competing phases and elements may have used one too. Put on one zero, their energies agreed within 0.13 meV per atom in nine of ten, but about one magnetic run in fifty ended in another state."}, "notes": ["A learned potential took the relaxation's first steps, and DFT finished it. No distortion of lower symmetry was looked for, except any that an order of spins or orbitals brings, so the crystal may be unstable against one.", "The values with spin–orbit coupling rest on a further run, with no atom moved. All the others leave it out.", "The hull is built from a list of measured and predicted phases of these elements, in the same method. Most of those were relaxed by a learned potential and then loosely by DFT, which in a few left the potential's cell as it was.", "In our tests the cohesive energies of 22 transition metals missed by 0.4 eV per atom on average, and a compound carries its elements' errors in proportion.", "The states at the Fermi level are averaged over about 0.1 eV.", "A label such as Ir1 counts that element's sites, in the structure's order.", "The formation energy is relative to hcp Mg and fcc Ir.", "Our list of phases has no other structure of this formula, so none was compared."], "values": {"formation_energy_eV_per_atom": -0.28, "energy_above_hull_meV_per_atom": 0, "cohesive_energy_eV_per_atom": 6.05, "band_gap_eV": 0.0, "states_at_fermi_level_per_eV_per_atom": 0.43, "unenhanced_sommerfeld_coefficient_mJ_per_K2_per_mol_of_atoms": 1.01, "density_g_per_cm3": 17.34, "volume_Å3_per_atom": 14.39, "magnetic_order": "none", "formation_energy_with_spin_orbit_eV_per_atom": -0.274, "band_gap_with_spin_orbit_eV": 0.0, "states_at_fermi_level_with_spin_orbit_per_eV_per_atom": 0.47, "dimensions_of_bonding": 3, "is_polar": true, "nearest_neighbours_Å": {"Mg–Ir": 2.65}, "neighbours": {"Mg": "10 Ir at 2.65 to 2.81 Å and 2 Mg at 2.75 Å [anticuboctahedron]", "Ir1": "4 Mg (2 at 2.69 and 2 at 2.81 Å) and 8 Ir (2 at 2.69, 4 at 2.71 and 2 at 2.75 Å) [anticuboctahedron]", "Ir2": "3 Mg (1 at 2.65 and 2 at 2.76 Å) and 9 Ir (1 at 2.69, 2 at 2.71 and 6 at 2.75 Å) [anticuboctahedron]"}, "lowest_mixture_of_other_formulas": [{"formula": "MgIr7", "space_group": "Fm-3m", "share_of_atoms": 0.545, "formation_energy_eV_per_atom": -0.155, "structure_is_from": "Alexandria"}, {"formula": "Mg2Ir3", "space_group": "C2/m", "share_of_atoms": 0.455, "formation_energy_eV_per_atom": -0.377, "structure_is_from": "the Materials Project"}], "energy_above_that_mixture_meV_per_atom": -24}, "structure": {"cell": {"a": 2.748, "b": 8.797, "c": 4.761}, "sites": [["Mg", "2a", 0, 0, 0], ["Ir", "2b", 0, 0.5, 0.0154], ["Ir", "4d", 0, 0.2444, 0.3267]], "relaxed_in": "r²SCAN", "before_relaxation": {"source": "a calculated one, made by putting other elements into a structure from the Materials Project or the Crystallography Open Database and relaxing it with the learned potential PET-OMat", "space_group": "Imm2", "cell": {"a": 2.779, "b": 8.89, "c": 4.764}, "sites": [["Mg", "2a", 0, 0, 0], ["Ir", "2b", 0, 0.5, 0.0163], ["Ir", "4d", 0, 0.2426, 0.3301]]}}, "notes_on_the_results": {"notes": ["The relaxed crystal is itself among the listed phases, one built by analogy with a form of MgRh₃.", "No lower state came from starting with parallel spins."]}, "run_times": {"relaxation_and_ground_state": ["The learned potential PET-MAD, first guess at the structure, which DFT may not use (4 atoms): 11 s on 4 vCPUs (AMD EPYC).", "r²SCAN single point, 4 runs (4 atoms): from 8 s (160 k-points, spin-polarised) to 11 s (540 k-points, spin-polarised, light settings) on 4 vCPUs (AMD EPYC), summing to 39 s.", "r²SCAN relaxation (4 atoms, 648 k-points, 5 steps): 15 s on 4 vCPUs (AMD EPYC).", "r²SCAN relaxation (4 atoms, 3,645 k-points, 5 steps): 26 s on 16 vCPUs (AMD EPYC).", "r²SCAN single point with band energies (4 atoms, 768 k-points, bands at 588 k-points): 23 s on 4 vCPUs (AMD EPYC).", "r²SCAN single point with density of states (4 atoms, 3,087 k-points): 39 s on 4 vCPUs (AMD EPYC).", "r²SCAN+SOC single point with density of states (4 atoms, 3,087 k-points): 36 s on 16 vCPUs (AMD EPYC).", "Together these used 25 vCPU-minutes."]}}